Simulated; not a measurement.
{"formula": "Cs3W2OCl10", "space_group": "I4/mmm", "property": "Bader charges", "method": {"name": "r²SCAN+U+rVV10 (U = 3 eV on W), with Bader's analysis of the density", "program": "our DFT code", "known_error": "In our tests on over 100 crystals, our DFT code's and VASP's mean charges of an element differed by 0.01 e in the median, and by about 0.3 e at most, in perchlorates, where our DFT code's match a calculation with all the electrons."}, "notes": ["A Bader charge is not an oxidation state: in a salt it's usually smaller, and in an alloy it also counts how the atoms share the space.", "Our own script averages the atoms' charges, and gives any maximum of the density on a bond between two like atoms of a non-metal or metalloid to those atoms.", "The values leave out spin–orbit coupling.", "The remaining notes are on the crystal's structure and ground state.", "The magnetic orders were compared without spin–orbit coupling, which is strong on W, and can change which is lowest.", "r²SCAN+U+rVV10 can choose the wrong magnetic order, or give one to a crystal that really has none.", "A U can give moments to a compound with one d electron that really has none, as it does the metal SrVO₃, and VO₂, whose ions really pair."], "caution": "The crystal's structure or ground state is in some doubt; see the notes after the results.", "structure": {"cell": {"a": 7.464, "c": 17.212}, "sites": [["Cs", "2a", 0, 0, 0], ["Cs", "4d", 0, 0.5, 0.25], ["W", "4e", 0, 0, 0.3921], ["O", "2b", 0, 0, 0.5], ["Cl", "4e", 0, 0, 0.2521], ["Cl", "16m", 0.2267, 0.2267, 0.3879]], "relaxed_in": "r²SCAN+U+rVV10 (U = 3 eV on W)", "starting_structure": "a guess, made by putting other elements into another crystal's structure, and relaxing or resizing it with learned potentials"}, "values": {"mean_charges_e": {"Cs": 0.89, "W": 2.38, "O": -1.03, "Cl": -0.64}, "mean_basin_volumes_Å3": {"Cs": 36.0, "W": 12.0, "O": 13.9, "Cl": 31.3}}, "ground_state": {"method": "r²SCAN+U+rVV10", "program": "our DFT code", "energy_above_hull_meV_per_atom": 19, "magnetic_order": "antiferromagnetic"}, "notes_on_the_results": {"notes": ["The basins leave out 4% of the cell, where the density is under 0.001 electrons per bohr³.", "The remaining notes are on the crystal's structure and ground state.", "The gap in r²SCAN+U+rVV10 may be too narrow, but a U on Mo or W can also open a gap in a crystal that is really a metal."]}, "run_times": {"this_property": ["Our DFT code, r²SCAN+U+rVV10 single point with Bader charges (32 atoms, 45 k-points, spin-polarised): 1.8 min on 16 vCPUs (Intel Xeon)."]}}